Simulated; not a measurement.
{"formula": "Ni6Zn2Ge", "space_group": "P-62m", "property": "optical response and colour of a metal", "method": {"name": "r²SCAN", "program": "dft", "known_error": "In our tests on 21 metals, its reflectance near 633 nm missed the measured one by 4 percentage points in the median, but by 19 to 28 in copper, TiN and AuAl₂, and in an earlier test by 38 in VN."}, "notes": ["The spectrum is that of independent particles, without local fields or spin–orbit coupling. The free electrons' damping isn't calculated, but taken as 0.1 eV. The transitions between bands are smeared by 0.1 eV, and their lifetimes, which would smooth peaks and dips, are left out.", "A reflectance is a flat surface's at normal incidence, and the colour is that of its mirror reflection in daylight. They and ε are means over polarisations. The film is free-standing and has that mean ε, and the sunlight is AM1.5G. The sphere is far smaller than the wavelength, and a value for a range is a mean over photon energy.", "The lowest plasmon is taken as the first energy at which ε₁ rises through zero with an ε₂ under 2, or under 5 if that zero is sharp. The strongest peak of energy loss can lie far higher. Over 8 eV ε₁ often grazes zero, so the plasmon can be many eV wide, and another zero could have counted. Its energy hasn't been tested against measurement."], "values": {"unscreened_plasma_energy_of_free_electrons_eV": 4.84, "least_unscreened_plasma_energy_over_polarisations_eV": 4.58, "polarisation_of_plasmon_and_onset": "along c", "lowest_plasmon_eV": 14.86, "interband_onset_eV": null, "reflectance_percent": {"450 nm": 48, "550 nm": 54, "633 nm": 58, "650 nm": 59}, "permittivity_at_633_nm": {"ε1": -6.0, "ε2": 14}, "interband_ε2": {"0.5 eV": 92, "0.75 eV": 66, "1 eV": 41, "1.25 eV": 24, "1.5 eV": 18, "2 eV": 14, "3 eV": 8.6, "5 eV": 8.5}, "plasmonic_quality_−ε1/ε2_at_633_nm": 0.43, "colour_CIELAB": {"L*": 79, "a*": 0, "b*": 7, "C*": 7}, "sunlight_absorbed_by_an_opaque_piece_percent": 36, "daylight_through_a_10_nm_film_percent": 33, "width_of_hyperbolic_range_eV": 0.0, "absorption_of_a_small_sphere_in_water_um2_per_um3": {"400 to 700 nm": 23, "700 to 1350 nm": 5.3}, "mean_interband_ε2_from_800_to_2500_nm": 46}, "structure": {"cell": {"a": 6.768, "c": 2.577}, "sites": [["Ni", "3f", 0.2948, 0, 0], ["Ni", "3g", 0.6332, 0, 0.5], ["Zn", "2c", "1/3", "2/3", 0], ["Ge", "1b", 0, 0, 0.5]], "relaxed_in": "r²SCAN", "starting_structure": "a calculated one from the Alexandria database"}, "ground_state": {"method": "r²SCAN", "program": "dft", "energy_above_hull_meV_per_atom": 100, "magnetic_order": "none"}, "notes_on_the_results": {"notes": ["The free electrons' plasma energy is 4.84 eV (4.6 across c and 5.3 along c). The plasmon is given for light polarised along c, where the crystal conducts best. That polarisation's ε₁ first rises through zero at 2.40 eV, but with an ε₂ of 11 that is too damped to count as a plasmon. The lowest zero that is sharp, or has little loss, is the plasmon at 14.86 eV.", "For light polarised along c, the ε₂ of the transitions between bands is already over 1 at 0.3 eV, the lowest energy that is looked at, so no onset is given. A clear window, in which it stays under 1 just above the plasmon, is looked for only where the plasmon lies under 5 eV.", "At 633 nm, by axis, ε is −7.9 + 15i across c and −2.3 + 13i along c. Depending on the polarisation, it reflects 62% across c and 50% along c, a contrast of 11 points by the unrounded values.", "The absorption of a small sphere of it in water has no strong, clear peak between 0.5 and 5 eV, but rises to 54 μm² per μm³ by 5 eV. The sphere's plasmon needs ε₁ near −3.5 and a small ε₂.", "From 2.97 eV to 5.42 eV, ε₁ is negative for one polarisation and positive for another, and that is the widest of several such stretches. But to count as hyperbolic it has to be larger in size than ε₂ in both, and no such range is 0.05 eV wide. Within that stretch it comes nearest at 5.24 eV, where ε is −0.82 + 7.2i across c and 1.3 + 11i along c."]}, "run_times": {"this_property": ["r²SCAN single point with independent-particle optics (9 atoms, 833 k-points, 140 bands, k·p interpolation between the k-points): 5.0 min on 4 vCPUs (Intel Xeon)."]}}